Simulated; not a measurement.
{"formula": "Cs2WBrF6", "space_group": "C2/m", "property": "electric field gradients and quadrupole couplings", "method": {"name": "r²SCAN+U (U = 3 eV on W)", "program": "dft", "known_error": "In our tests on 74 crystals, none a known magnet or with a U, 83 quadrupole couplings lay typically 10% from the measured ones, but small ones can be far off, and in four salts with nearly degenerate d orbitals Fe's Mössbauer splittings were mostly 1.6 to 3 times too large."}, "notes": ["The gradients are for atoms at rest. Vzz is the tensor's principal value of largest size. A coupling is the size of eQVzz/h, for the isotope's tabulated quadrupole moment Q (Stone, IAEA, INDC(NDS)-0833, 2021). A site's number counts its element's sites in the structure's order.", "Spin–orbit coupling is left out, which can move the gradients at and beside W. In our tests it moved some heavy elements' by next to nothing, and Bi's in Bi₂Se₃ by over half.", "We haven't compared a gradient at W with measurement, so the known error doesn't cover it.", "The gradients are those of the magnetic state, whose order, uneven filling of the orbitals or slight distortion can give a site a gradient or an asymmetry that the structure's symmetry forbids. Where it makes a site's atoms differ, the largest is given. An NQR line leaves out the hyperfine field of that order, which would split it.", "The remaining notes are on the crystal's structure and ground state.", "The gap in r²SCAN+U may be too narrow, but a U on Mo or W can also open a gap in a crystal that is really a metal.", "The magnetic orders were compared without spin–orbit coupling, which is strong on W, and can change which is lowest.", "r²SCAN+U can choose the wrong magnetic order, or give one to a crystal that really has none.", "A U can give moments to a compound with one d electron that really has none, as it does the metal SrVO₃, and VO₂, whose ions really pair."], "caution": "The crystal's structure or ground state is in some doubt; see the notes after the results.", "values": {"sites": {"Cs": {"Vzz_1e21_V_per_m2": -2.18, "asymmetry": 0.63, "isotope": "133Cs", "quadrupole_coupling_size_MHz": 0.181, "highest_NQR_line_MHz": 0.037}, "W": {"Vzz_1e21_V_per_m2": 27.7, "asymmetry": 0.46}, "Br": {"Vzz_1e21_V_per_m2": -4.49, "asymmetry": 0.36, "Vzz_axis": "at 67° to its shortest bond (to Cs)", "isotope": "79Br", "quadrupole_coupling_size_MHz": 33.5, "highest_NQR_line_MHz": 17.1}, "F1": {"Vzz_1e21_V_per_m2": 8.43, "asymmetry": 0.66}, "F2": {"Vzz_1e21_V_per_m2": 6.14, "asymmetry": 0.5}}}, "structure": {"cell": {"a": 10.917, "b": 5.658, "c": 8.205, "beta": 112.33}, "sites": [["Cs", "4i", 0.2245, 0, 0.6851], ["W", "2a", 0, 0, 0], ["Br", "2d", 0, 0.5, 0.5], ["F", "4i", 0.1115, 0, 0.248], ["F", "8j", 0.1108, 0.2287, 0.9591]], "relaxed_in": "r²SCAN+U (U = 3 eV on W)", "starting_structure": "a calculated one from the Alexandria database"}, "ground_state": {"method": "r²SCAN+U", "program": "dft", "energy_above_hull_meV_per_atom": 25, "magnetic_order": "ferromagnetic", "kind_of_order_is_decided_in_this_method": false}, "notes_on_the_results": {"notes": ["By Löwdin's projections, Br's p orbital along the axis of Vzz holds 1.88 electrons, and the two across it 1.81 each on average. These counts move charge from anions to cations, so they compare only between sites with like neighbours, and to about 0.03 electron. In our tests an imbalance of under 0.2 electron followed the gradient poorly.", "The remaining notes are on the crystal's structure and ground state.", "The crystal's relaxation began in space group P-1 with 10 atoms in the primitive cell, and ended within 0.03 Å of the higher symmetry of space group C2/m.", "The magnetic order is undecided, since the lowest states are too close to rank with confidence.", "The electrons with a U may settle in several states, and this is the lowest that a search found in this cell."]}, "run_times": {"this_property": ["r²SCAN+U single point with electric field gradients (10 atoms, 168 k-points, spin-polarised): 36 s on 16 vCPUs (Intel Xeon).", "r²SCAN+U single point (10 atoms, 168 k-points, spin-polarised): 46 s on 16 vCPUs (Intel Xeon).", "Together these used 22 vCPU-minutes."]}}